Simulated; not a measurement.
{"material": "amorphous SiO₂/largely crystalline HfO₂ with an oxide layer of 75% Lu and 25% Zr", "family": "dipole layers between amorphous silica and largely crystalline hafnia", "design": {"dopant": "Lu", "codopant": "Zr", "share": 25}, "added_cations_1e14_per_cm2": {"Lu": 5.44, "Zr": 1.81}, "method": "Learned potentials made this structure. NEP89 quenched the two films, and PET-MAD relaxed them, and then, with every mass set to 25 u, melted the middle of the stack at 5000 K, held it at 3200 K for 4.5 ps, cooled it to 1400 K in 9 ps and then to 100 K, and relaxed it. r²SCAN at 500 eV (PAW, Γ point, dipole correction) then relaxed it for up to 12 steps, towards 0.12 eV/Å. Atoms tagged 0 stayed where the potentials put them, and those tagged 2 moved as one body. The undoped stacks' and crystalline oxides' values were calculated beforehand in the DFT code, with the same PAW files. A threshold shift is the vacuum step of a blank, which is the same stack with a layer of HfO₂, less this stack's.", "check_against_measurements": "This method missed its check: for six elements, differences between mean shifts were 0.32 V off, where 0.25 was allowed and predicting no change gives 0.44. That supports a large change's direction, and not its size. The other quantities are unchecked. No measured shift was compared for Lu. No measured shift was compared for Zr.", "limits": "There is no silicon channel, gate metal or fixed charge, and the layer was put at the interface by hand. The potentials have no explicit long-range electrostatics. PET-MAD's energies favour large dipoles more than r²SCAN's do, so it probably exaggerates differences between layers. The slab's free faces can set its gap. The melt's height is fixed by an assumed volume for each oxide, which the added thickness mostly repeats.", "note": "This is one small glass. Its step scatters from glass to glass by 0.6 to 1.2 V, depending on the layer, so only the mean of many is a prediction. A state's shares are as the DFT code divides it among the atoms, and another division would give other shares.", "zero_of_the_shifts": "The blank only adds HfO₂ to HfO₂, which should shift nothing, yet its vacuum step lies 0.26 ± 0.05 V from that of the stack with no layer, for an unknown cause. So the zero of these shifts is unsure by about that much, and those from the blank were mostly more negative than the measured ones. This layer's mean shift is negative from the blank and positive from the stack with no layer, so the calculation doesn't show which way it moves a threshold.", "threshold_shift_of_all_cells_V": {"mean": -0.255, "standard_error": 0.071, "cells": 127, "mean_from_the_stack_with_no_layer": 0.009}, "r2SCAN": {"vacuum_step_hafnia_less_silica_eV": -1.203, "slab_gap_eV": 3.662, "highest_filled_state_shares": {"O": 0.89, "Si": 0.02, "Hf": 0.0, "Lu": 0.08, "Zr": 0.0}, "lowest_empty_state_shares": {"O": 0.4, "Si": 0.0, "Hf": 0.59, "Lu": 0.0, "Zr": 0.0}, "threshold_shift_V": -0.291, "largest_force_left_eV_per_angstrom": 0.106, "dopants": {"Lu": {"effective_coordination_number": 4.74, "oxygen_bond_angstrom": 2.176, "share_of_its_oxygens_on_Si": 0.45, "share_of_its_oxygens_on_Hf": 0.45}, "Zr": {"effective_coordination_number": 5.19, "oxygen_bond_angstrom": 2.08, "share_of_its_oxygens_on_Si": 0.2, "share_of_its_oxygens_on_Hf": 0.6}}, "Si_O_Si_bridges": 41, "oxygens_on_one_Si": 14, "O_O_bonds": 0}, "HSE06_on_that_structure": {"vacuum_step_hafnia_less_silica_eV": -1.344, "slab_gap_eV": 4.727}, "structure_from_the_learned_potentials": {"cell_angstrom": [10.5, 10.5, 29.0], "elements": "O Si Si O O Si Si O O Si O O Si O O O O O Si O O O O O O O O O Si O O Si O O O Si Si O O O Si O O O Si O O Si O O Si Si Si O Si O O O O Si O O Si Si Si O Si Si O O O O Hf Hf O Hf Hf O O O Hf Hf O O O O O O O O O O Hf O O O Hf Hf Hf O O O O O O Hf O Hf O O O O O O O O O Hf Hf Hf O O O Hf O O O Hf O O Hf Hf Hf O O Hf O O Hf O O Hf O Hf O O O O O O O Lu Lu O O Lu O Lu Zr Lu Lu O O Zr O", "tags": "100010111110100100110000101010101110111100001000010111000110101000100110121112112212122212122221121221112221121211222221211111121211212222111122111111111111111111111", "positions_angstrom": [[0.005, 0.301, 9.736], [2.773, 7.508, 6.091], [5.548, 6.995, 6.895], [3.584, 1.217, 7.836], [4.745, 10.058, 9.487], [3.217, 6.475, 8.601], [0.068, 4.282, 10.239], [2.565, 0.95, 10.149], [5.863, 10.283, 11.838], [4.67, 9.632, 16.41], [8.235, 2.446, 9.336], [2.497, 7.604, 7.69], [4.398, 2.021, 15.234], [8.548, 8.969, 5.933], [0.393, 4.509, 6.67], [7.579, 1.261, 15.337], [6.854, 7.806, 7.407], [10.115, 5.268, 9.032], [3.968, 0.949, 9.361], [6.546, 5.651, 14.946], [9.142, 8.653, 8.503], [6.147, 5.694, 6.133], [2.276, 0.732, 5.704], [8.913, 0.657, 7.47], [0.699, 2.851, 9.804], [10.33, 0.14, 5.326], [0.906, 1.422, 12.018], [8.212, 4.478, 7.377], [0.596, 0.416, 13.253], [4.796, 1.503, 5.554], [9.246, 4.062, 11.134], [2.027, 4.667, 6.623], [2.995, 6.921, 10.174], [5.917, 6.336, 12.611], [4.935, 2.157, 9.893], [0.05, 9.358, 8.924], [5.29, 3.685, 9.569], [2.868, 2.474, 15.074], [6.41, 8.182, 10.279], [1.033, 7.352, 15.777], [6.69, 4.342, 6.834], [7.545, 0.778, 5.21], [4.416, 7.71, 5.939], [2.776, 3.269, 6.214], [6.12, 9.746, 10.365], [5.593, 3.934, 7.976], [2.401, 5.958, 5.655], [9.656, 5.201, 7.485], [9.346, 6.672, 6.874], [7.622, 2.208, 12.013], [8.824, 0.057, 5.938], [1.028, 1.368, 10.402], [10.402, 8.222, 11.808], [0.4, 8.378, 10.226], [1.202, 10.078, 6.031], [2.55, 5.073, 8.111], [4.798, 6.534, 8.255], [1.273, 7.34, 12.358], [4.298, 4.767, 10.161], [6.364, 1.635, 5.967], [6.7, 4.172, 10.377], [6.475, 1.238, 7.549], [7.96, 3.136, 10.799], [3.366, 1.736, 6.32], [7.773, 1.135, 8.532], [0.888, 9.844, 7.621], [2.204, 6.26, 11.439], [8.456, 7.984, 7.199], [6.737, 3.186, 5.722], [3.07, 5.731, 12.691], [7.36, 0.04, 9.629], [1.851, 8.677, 5.438], [4.742, 5.946, 19.608], [4.7, 2.323, 23.364], [8.537, 8.917, 18.37], [8.13, 4.162, 19.33], [1.446, 8.078, 19.804], [2.949, 1.174, 23.789], [3.273, 5.724, 15.244], [6.525, 10.118, 20.179], [2.947, 10.24, 22.261], [6.453, 10.239, 22.26], [3.451, 7.589, 19.225], [4.7, 3.576, 21.783], [6.006, 7.6, 19.578], [6.452, 8.866, 23.73], [9.95, 8.865, 23.741], [8.211, 8.828, 21.778], [4.553, 10.216, 17.909], [2.948, 6.427, 23.79], [1.783, 10.094, 14.028], [4.7, 0.851, 21.974], [9.948, 4.985, 22.266], [8.2, 6.104, 21.97], [6.451, 1.174, 23.788], [2.76, 9.918, 20.118], [8.106, 7.753, 19.892], [4.7, 7.573, 23.361], [1.377, 9.675, 15.905], [1.192, 8.827, 21.778], [8.202, 3.578, 21.781], [10.27, 9.67, 12.554], [10.062, 7.525, 20.076], [6.503, 5.03, 20.121], [1.199, 0.855, 21.972], [2.947, 4.987, 22.268], [4.699, 6.101, 21.975], [1.29, 4.157, 19.259], [5.961, 8.646, 16.32], [6.452, 3.615, 23.736], [2.968, 5.044, 20.08], [8.202, 0.854, 21.969], [0.997, 9.069, 18.132], [1.146, 6.454, 18.349], [1.199, 3.576, 21.785], [2.946, 8.867, 23.729], [6.45, 6.426, 23.788], [8.202, 2.321, 23.363], [6.45, 4.988, 22.265], [1.616, 6.063, 14.261], [4.701, 8.826, 21.778], [0.706, 4.416, 14.537], [4.793, 5.778, 17.681], [8.228, 0.561, 19.342], [8.452, 7.383, 15.961], [10.011, 10.351, 20.182], [9.969, 4.544, 20.051], [8.202, 7.573, 23.361], [0.021, 1.35, 14.463], [9.946, 3.613, 23.739], [1.036, 2.739, 15.641], [0.916, 0.766, 18.874], [1.196, 7.574, 23.362], [1.457, 0.913, 16.878], [9.947, 6.422, 23.79], [9.95, 10.235, 22.263], [9.95, 1.17, 23.79], [1.198, 6.102, 21.974], [4.695, 9.287, 19.622], [1.875, 2.307, 19.475], [9.708, 1.686, 18.445], [9.945, 7.585, 17.396], [2.95, 3.616, 23.74], [1.199, 2.32, 23.367], [3.275, 8.775, 16.211], [7.268, 2.357, 19.2], [4.678, 0.37, 15.295], [9.152, 7.334, 12.262], [8.432, 6.29, 18.481], [5.063, 2.621, 16.592], [5.206, 2.646, 13.961], [4.9, 4.964, 13.891], [6.66, 0.94, 13.315], [1.185, 5.104, 11.037], [7.253, 0.37, 17.603], [6.827, 6.205, 16.871], [1.078, 3.832, 17.317], [2.903, 6.78, 17.077], [6.959, 2.276, 16.964], [5.788, 6.305, 10.613], [7.557, 7.268, 13.686], [9.912, 9.413, 16.151], [7.672, 4.145, 17.346], [7.885, 9.687, 15.98], [7.423, 9.372, 14.086]]}, "structure_after_r2SCAN": {"cell_angstrom": [10.5, 10.5, 29.0], "elements": "O Si Si O O Si Si O O Si O O Si O O O O O Si O O O O O O O O O Si O O Si O O O Si Si O O O Si O O O Si O O Si O O Si Si Si O Si O O O O Si O O Si Si Si O Si Si O O O O Hf Hf O Hf Hf O O O Hf Hf O O O O O O O O O O Hf O O O Hf Hf Hf O O O O O O Hf O Hf O O O O O O O O O Hf Hf Hf O O O Hf O O O Hf O O Hf Hf Hf O O Hf O O Hf O O Hf O Hf O O O O O O O Lu Lu O O Lu O Lu Zr Lu Lu O O Zr O", "tags": "100010111110100100110000101010101110111100001000010111000110101000100110121112112212122212122221121221112221121211222221211111121211212222111122111111111111111111111", "positions_angstrom": [[-0.006, 0.295, 9.744], [2.773, 7.508, 6.091], [5.548, 6.995, 6.895], [3.584, 1.217, 7.836], [4.77, 10.073, 9.51], [3.217, 6.475, 8.601], [0.116, 4.271, 10.212], [2.564, 0.908, 10.126], [5.929, 10.253, 11.869], [4.995, 9.771, 16.32], [8.273, 2.465, 9.277], [2.497, 7.604, 7.69], [4.747, 2.191, 15.233], [8.548, 8.969, 5.933], [0.393, 4.509, 6.67], [8.014, 1.444, 15.19], [6.854, 7.806, 7.407], [10.115, 5.268, 9.032], [3.975, 0.948, 9.358], [6.732, 5.821, 14.896], [9.142, 8.653, 8.503], [6.147, 5.694, 6.133], [2.276, 0.732, 5.704], [8.913, 0.657, 7.47], [0.719, 2.84, 9.742], [10.33, 0.14, 5.326], [0.957, 1.462, 11.987], [8.212, 4.478, 7.377], [0.928, 0.358, 13.167], [4.796, 1.503, 5.554], [9.299, 4.057, 11.117], [2.027, 4.667, 6.623], [3.011, 6.926, 10.163], [6.038, 6.428, 12.554], [4.92, 2.17, 9.897], [0.05, 9.358, 8.924], [5.304, 3.688, 9.573], [3.23, 2.693, 15.105], [6.461, 8.205, 10.23], [1.311, 7.452, 15.719], [6.69, 4.342, 6.834], [7.545, 0.778, 5.21], [4.416, 7.71, 5.939], [2.776, 3.269, 6.214], [6.148, 9.759, 10.375], [5.593, 3.934, 7.976], [2.401, 5.958, 5.655], [9.656, 5.201, 7.485], [9.346, 6.672, 6.874], [7.713, 2.166, 11.927], [8.824, 0.057, 5.938], [1.04, 1.367, 10.366], [10.535, 8.211, 11.778], [0.475, 8.369, 10.188], [1.202, 10.078, 6.031], [2.55, 5.073, 8.111], [4.798, 6.534, 8.255], [1.354, 7.274, 12.335], [4.34, 4.789, 10.17], [6.364, 1.635, 5.967], [6.735, 4.149, 10.365], [6.475, 1.238, 7.549], [8.017, 3.136, 10.746], [3.366, 1.736, 6.32], [7.773, 1.135, 8.532], [0.888, 9.844, 7.621], [2.288, 6.2, 11.423], [8.456, 7.984, 7.199], [6.737, 3.186, 5.722], [3.186, 5.695, 12.66], [7.38, 0.068, 9.648], [1.851, 8.677, 5.438], [5.06, 6.102, 19.513], [5.053, 2.526, 23.274], [8.877, 9.172, 18.197], [8.475, 4.506, 19.207], [1.762, 8.218, 19.727], [3.302, 1.378, 23.698], [3.498, 5.83, 15.207], [6.967, 10.212, 20.049], [3.3, 10.443, 22.171], [6.805, 10.442, 22.169], [3.788, 7.757, 19.183], [5.052, 3.779, 21.692], [6.331, 7.758, 19.455], [6.805, 9.069, 23.639], [10.303, 9.068, 23.65], [8.564, 9.031, 21.688], [4.871, 10.338, 17.822], [3.3, 6.63, 23.7], [2.204, 10.036, 13.77], [5.053, 1.054, 21.884], [10.3, 5.188, 22.175], [8.552, 6.307, 21.88], [6.804, 1.377, 23.697], [3.094, 10.107, 20.018], [8.377, 8.117, 19.776], [5.052, 7.776, 23.271], [1.697, 9.848, 15.696], [1.544, 9.03, 21.688], [8.555, 3.781, 21.691], [10.506, 9.64, 12.557], [10.349, 7.781, 19.918], [6.802, 5.191, 20.04], [1.552, 1.058, 21.882], [3.299, 5.19, 22.178], [5.051, 6.304, 21.885], [1.636, 4.318, 19.217], [6.29, 8.789, 16.241], [6.804, 3.818, 23.646], [3.313, 5.2, 20.014], [8.555, 1.057, 21.879], [1.37, 9.173, 18.022], [1.496, 6.569, 18.314], [1.551, 3.779, 21.695], [3.298, 9.07, 23.639], [6.802, 6.629, 23.698], [8.555, 2.524, 23.273], [6.802, 5.191, 22.174], [1.811, 6.082, 14.259], [5.054, 9.029, 21.688], [0.952, 4.41, 14.552], [5.078, 5.962, 17.593], [8.644, 0.772, 19.117], [8.747, 7.561, 15.881], [10.367, 10.609, 20.075], [10.315, 4.737, 19.958], [8.554, 7.776, 23.27], [0.543, 1.161, 14.553], [10.298, 3.816, 23.649], [1.377, 2.777, 15.691], [1.342, 0.845, 18.728], [1.549, 7.777, 23.272], [2.04, 0.98, 16.788], [10.299, 6.625, 23.7], [10.303, 10.438, 22.173], [10.302, 1.373, 23.7], [1.55, 6.305, 21.884], [5.038, 9.443, 19.535], [2.147, 2.444, 19.403], [10.129, 1.536, 17.946], [10.272, 7.757, 17.306], [3.302, 3.819, 23.65], [1.552, 2.524, 23.277], [3.605, 8.929, 16.074], [7.869, 2.607, 19.013], [5.032, 0.534, 15.224], [9.238, 7.385, 12.198], [8.694, 6.553, 18.438], [5.495, 2.775, 16.548], [5.51, 2.789, 13.926], [5.092, 5.054, 13.874], [6.802, 0.953, 13.303], [1.267, 5.052, 11.0], [7.498, 0.59, 17.456], [7.103, 6.44, 16.792], [1.382, 3.926, 17.293], [3.203, 6.974, 16.996], [7.432, 2.502, 16.783], [5.872, 6.319, 10.563], [7.67, 7.418, 13.629], [10.266, 9.531, 16.052], [8.044, 4.419, 17.212], [8.247, 9.872, 15.913], [7.683, 9.521, 14.045]]}, "run_times": ["melt and quench of 2 cells with the learned potential PET-MAD, 64 runs (165 atoms): 2,137 to 4,841 s each on 4 vCPUs (AMD EPYC, Intel Xeon).", "r²SCAN relaxation, 127 runs (165 atoms): 140 to 736 s each on 16 vCPUs (AMD EPYC, Intel Xeon).", "HSE06 single point, 4 runs (165 atoms): 404 to 910 s each on 16 vCPUs (AMD EPYC, Intel Xeon)."]}